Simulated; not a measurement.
{"formula": "La3YMg4", "space_group": "P4/mmm", "property": "Bader charges", "method": {"name": "r²SCAN, with Bader's analysis of the density", "program": "our DFT code", "known_error": "In our tests on over 100 crystals, our DFT code's and VASP's mean charges of an element differed by 0.01 e in the median, and by about 0.3 e at most, in perchlorates, where our DFT code's match a calculation with all the electrons."}, "notes": ["Sites are numbered by element in the order of the structure's list, and are given only where an element's atoms differ by 0.05 e or more.", "A Bader charge is not an oxidation state: in a salt it's usually smaller, and in an alloy it also counts how the atoms share the space.", "Our own script averages the atoms' charges, and gives any maximum of the density on a bond between two like atoms of a non-metal or metalloid to those atoms.", "Electrons between the atoms, as in an electride, count as an atom's unless the density has a maximum there."], "caution": "The crystal's structure or ground state is in some doubt; see the notes after the results.", "structure": {"cell": {"a": 3.913, "c": 15.923}, "sites": [["La", "1a", 0, 0, 0], ["La", "2g", 0, 0, 0.2568], ["Y", "1b", 0, 0, 0.5], ["Mg", "2h", 0.5, 0.5, 0.1277], ["Mg", "2h", 0.5, 0.5, 0.3867]], "relaxed_in": "r²SCAN", "starting_structure": "a calculated one from the Alexandria database"}, "values": {"mean_charges_e": {"La": 0.62, "Y": 0.94, "Mg": -0.7}, "charges_of_unlike_sites_e": {"Mg1": -0.62, "Mg2": -0.78}, "mean_basin_volumes_Å3": {"La": 32.8, "Y": 24.7, "Mg": 30.2}}, "ground_state": {"method": "r²SCAN", "program": "our DFT code", "energy_above_hull_meV_per_atom": 4, "magnetic_order": "ferrimagnetic", "kind_of_order_is_decided_in_this_method": false}, "notes_on_the_results": {"notes": ["The remaining notes are on the crystal's structure and ground state.", "The magnetic order is undecided, since the lowest states are too close to rank with confidence. DFT often gives a metal weak moments that the real one lacks, so this one's may not be real."]}, "run_times": {"this_property": ["Our DFT code, r²SCAN single point with Bader charges (8 atoms, 392 k-points, spin-polarised): 82 s on 4 vCPUs (AMD EPYC)."]}}